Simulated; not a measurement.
{"step": "a step that breaks Ge3–O100, O93–Hf137, O115–Hf177, O116–Hf188, Hf119–O148, Hf119–O190, Hf128–O196, O150–Hf197, O150–Hf202, O151–Hf177, O168–H217 and Hf185–F216 and forms Ge3–F216 and Ge3–H217, which the search gave in place of Ge• + HF → Ge–F + H", "site": "a dangling bond on Ge, backed by two Ge and one O", "place": "0.4 Å into the Ge from interface 2, the lower (001) face of Ge under HfO₂", "stack": "HfO₂ on Ge(001)", "model": "The clean cell has 215 atoms and is 11.4 × 11.4 Å in the plane. It repeats 15 Å of Ge and 13 Å of amorphous HfO₂, with no vacuum. The cell is a periodic stack of 15 Å of Ge(001), at its own r²SCAN lattice in the plane, and 13 Å of amorphous HfO₂, of about 10.0 g/cm³. The channel's two faces have 24 Ge–O and 4 Ge–H bonds, and 2 Ge–Ge between their own atoms. The film has just enough oxygen to close every shell. The learned potentials NEP89 and PET-MAD melted the film and cooled it over about 160 ps, with restraints that kept the faces' chosen bonds, the layers and a small dipole, and kept it from crystallising. It was chosen from several such quenches for a clean gap and a weak field in the channel, in r²SCAN. r²SCAN made and undid 12 defects in it, to let it settle, and relaxed its atoms and its period. A real interface has many local structures, and this is only one model.", "method": "Plane-wave PAW DFT in our DFT code, with waves that fade out about a cutoff of 510 eV and end at 561, the one k-point (¼, ¼, ¼) and 0.01 eV of Gaussian smearing. A model of springs sketched routes for this step, with its possible partners and the sides from which they meet. PET-MAD and another learned potential followed those, and proposed 4 routes. The meta-GGA r²SCAN took a single point at each one's top, and relaxed the ends of each, with all atoms free in a fixed lattice. It ran a climbing-image nudged elastic band of five inner images on 2 of them, and the one with about the lowest top is given, with a preference for the named bonds and for low ends. The values in the screened hybrid HSE06, the double range-separated hybrid HISS, the long-range corrected hybrid LC-ωPBE, r²SCAN+rVV10 and the GGA RPBE are single points on r²SCAN's structures. The periodic images of each stage's fitted dipole are removed by this study's own model of layered dielectrics. Every functional's start, top and end were solved with a search for lower electronic states. This is one step at one site of one model, and another mechanism can be lower. The energies have no vibrations, tunnelling or temperature.", "known_errors": "Against 10 measured activation energies of H₂'s reaction with dangling bonds and of the H's loss, with zero-point terms, HSE06 was 0.35 eV off on average (16% of their size). That missed our marks, but beat predicting no change between like cases. The others' mean misses were: HISS 0.36 eV (17%), r²SCAN 0.39 eV (18%). At the Si and Ge of a channel, its barriers counted from H₂ in the gas were on average 0.33 eV too low (21%), and its energies to free an H atom 0.48 eV too high (18%). Some of the measured barriers count from H₂ dissolved in the oxide, which could move that first error by 0.1 eV (6%) either way. Those are all in Si, SiGe, SiC or SiO₂, and no other material's, passivant's or step's energy was checked. In 162 cases drawn at random, a wider search from another seed found a top over 0.1 eV lower in r²SCAN for 11, by up to 1.05 eV (65% of its barrier). In 124 cases, VASP's r²SCAN barrier on the same structures differed by 0.01 eV on average (0.9%). A site alone was relaxed once from the clean stack's structure, with no search for lower forms. ", "notes": ["The path was begun for the named step, so a more direct one between these ends can be much lower.", "In r²SCAN the step between the relaxed ends differs from its name, as Ge3–O100 also breaks and F216–H217 is parted at both ends.", "In r²SCAN the start reacted as it relaxed, so it was relaxed again with Ge3–F216 held apart, at about a learned potential's distance. It is no minimum, and energies that count from it depend on that distance.", "In r²SCAN the H that is given off ends bonded to Ge3, and not as a free atom.", "In r²SCAN an atom over 5 Å away moves by over 0.4 Å between the ends, so the energies may include a change in the stack itself.", "In r²SCAN the path passes a well of at least 1.22 eV, so it is more than one step, and only one of its tops was climbed.", "In r²SCAN the path dips at least 0.19 eV under its start on that side of the top, so the barrier from that dip is higher.", "The hybrids' values are single points on r²SCAN's path.", "In HSE06, HISS, r²SCAN, r²SCAN+rVV10 and RPBE the top has a hole in the stack's own bands, or on atoms further from the site. Its energy then may depend on this thin cell, so no barrier or reaction energy uses it.", "In HSE06, HISS, r²SCAN, r²SCAN+rVV10 and RPBE the end has a hole in the stack's own bands, or on atoms further from the site. Its energy then may depend on this thin cell, so no barrier or reaction energy uses it.", "In LC-ωPBE the top has spin or a change of bonds elsewhere in the stack. Its energy then depends on this thin cell, so no barrier or reaction energy uses it.", "In LC-ωPBE the end has spin or a change of bonds elsewhere in the stack. Its energy then depends on this thin cell, so no barrier or reaction energy uses it."], "conventions": "The reaction energy is the end's less the start's. Each is this route's own local minimum, with the reactants or the products side by side, and their lowest form can lie well under it. Atoms keep their numbers in the clean stack, but for added ones and the site's own H, which follow those, and z runs across the layers. Each near atom is given in one periodic image, so a bond may cross the cell's edge. An IAO charge is an atom's charge in our DFT code's intrinsic atomic orbitals.", "bonds_in_r²SCAN": {"broken": ["Ge3–O100", "O93–Hf137", "O115–Hf177", "O116–Hf188", "Hf119–O148", "Hf119–O190", "Hf128–O196", "O150–Hf197", "O150–Hf202", "O151–Hf177", "O168–H217", "Hf185–F216"], "formed": ["Ge3–F216", "Ge3–H217"]}, "eV over the neutral dangling bond alone and HF in the gas": {"start": {"HSE06": -0.61, "HISS": -0.67, "LC-ωPBE": -0.6, "r²SCAN": -0.8, "r²SCAN+rVV10": -0.98, "RPBE": -0.22}}, "eV over the neutral passivated site alone and a free H atom": {"start": {"HSE06": -2.22, "HISS": -2.14, "LC-ωPBE": -1.88, "r²SCAN": -2.28, "r²SCAN+rVV10": -2.36, "RPBE": -2.29}}, "reaction_energy_between_the_separated_parts_eV": {"HSE06": 1.61, "HISS": 1.47, "LC-ωPBE": 1.28, "r²SCAN": 1.48, "r²SCAN+rVV10": 1.39, "RPBE": 2.07}, "paths": {"r²SCAN": {"distance_along_it_angstrom": [0.0, 2.48, 6.17, 9.1, 11.85, 14.22, 16.23], "uncorrected_energy_eV": [0.0, 1.03, -0.19, -0.19, 0.35, 1.51, -0.02], "lengths_angstrom": {"Ge3–O100": [1.93, 1.92, 1.93, 2.66, 2.01, 1.91, 2.99], "Ge3–F216": [2.4, 2.05, 1.75, 1.84, 2.35, 2.72, 1.79], "Ge3–H217": [3.53, 2.84, 4.6, 2.98, 3.17, 1.64, 1.51], "O93–Hf137": [2.47, 3.19, 3.08, 3.15, 3.22, 3.24, 3.25], "O115–Hf177": [2.81, 3.1, 2.99, 3.1, 3.12, 3.07, 3.13], "O116–Hf188": [2.58, 2.95, 2.93, 2.95, 2.96, 2.93, 2.94], "Hf119–O148": [2.38, 3.17, 2.84, 3.17, 3.22, 3.14, 3.28], "Hf119–O190": [2.63, 3.3, 2.99, 3.28, 3.32, 3.25, 3.38], "Hf128–O196": [2.52, 3.02, 2.88, 2.99, 3.0, 3.09, 3.09], "O150–Hf197": [2.77, 3.37, 3.19, 3.37, 3.41, 3.35, 3.42], "O150–Hf202": [2.57, 2.98, 2.73, 2.98, 3.0, 3.0, 3.07], "O151–Hf177": [2.31, 2.96, 2.65, 2.94, 2.98, 2.84, 3.0], "O168–H217": [0.99, 1.66, 4.14, 3.59, 2.4, 2.36, 2.62], "Hf185–F216": [2.21, 3.13, 3.4, 5.63, 5.69, 5.73, 5.69], "F216–H217": [1.65, 0.99, 3.66, 2.29, 1.12, 1.32, 2.62]}}}, "hydrogen's_vibrations_in_r²SCAN": {"moving_atoms_with_all_others_held": ["H217"], "harmonic_modes_per_cm": {"start": [744, 1059, 3237], "top": ["932i", 711, 1512], "end": [529, 737, 2167]}, "zero_point_energy_to_add_eV": {"barrier": {"H": -0.175, "D": -0.124}, "reverse_barrier": {"H": -0.075, "D": -0.053}, "reaction_energy": {"H": -0.1, "D": -0.07}}}, "electrons_in_HSE06": {"gap of Ge, eV": 0.67, "start": {"iao_charges": {"F216": -0.57, "H217": 0.39, "Ge3": 0.55}, "hirshfeld_spins": {"Ge3": 0.3, "Ge16": 0.09, "Ge11": 0.09, "O100": 0.07}, "localised orbitals over the valence edge of Ge": [{"eV": 0.1, "spin": "up", "filling": 1.0, "largest_shares": {"Ge3": 0.27, "Ge11": 0.08, "Ge16": 0.08, "O100": 0.07}}, {"eV": 1.01, "spin": "down", "filling": 0.0, "largest_shares": {"Ge3": 0.18, "Ge16": 0.09, "Ge11": 0.08, "O100": 0.06}}]}, "top": {"iao_charges": {"F216": -0.57, "H217": 0.2, "Ge3": 0.41}, "hirshfeld_spins": {"Ge75": 0.03, "Ge60": 0.02, "Ge86": 0.02, "Ge87": 0.02}}, "end": {"iao_charges": {"F216": -0.55, "H217": -0.01, "Ge3": 0.67}, "hirshfeld_spins": {"Ge75": 0.03, "Ge60": 0.02, "Ge86": 0.02, "Ge62": 0.02}}}, "ends_in_r²SCAN": {"start": [{"atom": "F216", "bonds_angstrom": {"Hf185": 2.208}}, {"atom": "H217", "bonds_angstrom": {"O168": 0.986}}, {"atom": "Ge3", "bonds_angstrom": {"O100": 1.934, "Ge11": 2.478, "Ge16": 2.503}, "bond_angles_degrees": [112.1, 119.6, 128.2]}], "end": [{"atom": "F216", "bonds_angstrom": {"Ge3": 1.792}}, {"atom": "H217", "bonds_angstrom": {"Ge3": 1.513}}, {"atom": "Ge3", "bonds_angstrom": {"H217": 1.513, "F216": 1.792, "Ge16": 2.445, "Ge11": 2.447}, "bond_angles_degrees": [94.3, 94.7, 104.4, 112.4, 118.9, 123.0]}]}, "near_atoms_in_r²SCAN_angstrom": {"start": {"H217": [0.65, 0.75, -1.27], "F216": [-0.67, 1.64, -0.86], "Ge3": [-1.62, 1.45, 1.33], "O168": [1.42, 0.21, -1.56], "O209": [-0.98, -1.79, -1.27], "Hf149": [0.8, -1.74, -1.97], "Ge11": [0.53, 2.11, 2.36], "Ge16": [-2.34, -0.84, 2.04], "O100": [-2.56, 2.69, 0.18], "O104": [2.72, 2.58, -0.15], "O106": [2.0, -2.4, -0.5], "Hf182": [3.16, 1.59, -1.83], "O114": [-1.68, 1.63, -3.25], "Ge4": [2.54, -2.8, 1.1], "Hf112": [-2.68, -2.17, -2.27], "Ge20": [1.97, 0.61, 3.69], "O215": [0.16, -1.58, -3.89], "Ge12": [3.42, -0.91, 2.38], "Ge19": [-0.87, -2.23, 3.56], "O161": [1.81, 2.42, -3.1], "Ge9": [0.67, -3.73, 2.35], "O212": [-3.92, -0.52, -1.89], "Hf185": [-2.15, 2.95, -1.85], "O213": [-0.41, 3.86, -2.48], "Hf147": [0.02, 2.5, -4.08], "Ge6": [-3.72, 3.83, 1.08], "Ge24": [-3.66, 0.64, 3.62], "Ge17": [-0.79, 3.5, 3.9], "Hf119": [-2.43, 2.69, -6.49], "O150": [-1.66, -1.18, -7.33], "O190": [0.04, 2.82, -7.39], "Hf202": [-2.86, -3.41, -6.89], "O116": [1.44, 1.02, -8.61], "Hf128": [5.1, 2.84, -6.74], "Hf197": [0.23, -3.03, -8.15], "O151": [-2.17, 3.59, -8.44], "O148": [-2.16, 1.32, -8.42], "Hf177": [-0.4, 2.43, -9.36], "O115": [-0.19, 5.17, -8.79], "Hf188": [3.29, 2.39, -9.78], "Hf137": [1.76, 5.31, -9.67], "O196": [5.45, 2.89, -9.24], "O93": [2.88, -4.54, -11.28]}, "top, those over 0.1 Å from the start": {"H217": [0.0, 0.0, 0.0], "F216": [0.72, -1.04, 0.38], "Ge3": [-1.07, 0.97, 0.77], "O168": [1.51, 0.13, -1.81], "Ge11": [0.44, 2.05, 2.4], "Ge16": [-2.32, -0.74, 2.09], "O100": [-2.19, 2.39, 0.17], "O104": [2.66, 2.49, -0.07], "O106": [2.34, -2.68, -0.81], "Hf182": [2.94, 1.49, -1.79], "O114": [-1.78, 1.71, -2.96], "Ge4": [2.6, -2.82, 0.9], "Hf112": [-2.7, -2.06, -2.32], "O161": [1.64, 2.54, -2.99], "Ge9": [0.74, -3.67, 2.26], "Hf185": [-2.41, 3.24, -1.79], "O213": [-0.59, 3.95, -2.38], "Hf147": [-0.13, 2.49, -3.96], "Ge6": [-3.4, 3.54, 1.08], "Hf119": [-2.83, 2.94, -6.24], "O150": [-1.71, -0.72, -7.31], "O190": [0.17, 2.89, -7.48], "O116": [1.31, 0.92, -8.54], "Hf128": [5.01, 2.85, -6.58], "Hf197": [0.31, -3.22, -8.23], "O151": [-2.3, 3.68, -8.08], "O148": [-2.13, 1.45, -8.92], "Hf177": [-0.23, 2.24, -9.4], "O115": [-0.23, 5.23, -8.73], "Hf188": [3.46, 2.44, -9.83], "Hf137": [1.73, 5.2, -9.47], "O196": [5.48, 2.99, -9.63], "O93": [3.19, -4.26, -11.65]}, "end, those over 0.1 Å from the start": {"H217": [-0.82, 0.81, -0.55], "F216": [0.59, -0.77, 1.0], "Ge3": [-0.69, 0.49, 0.93], "O168": [1.47, 0.12, -1.63], "Ge16": [-2.34, -0.83, 2.15], "O100": [-2.38, 2.81, 0.08], "O106": [2.1, -2.58, -0.64], "Hf182": [2.94, 1.46, -1.77], "O114": [-1.73, 1.66, -2.99], "O161": [1.66, 2.46, -3.03], "O212": [-3.98, -0.44, -1.85], "Hf185": [-2.35, 3.18, -1.85], "O213": [-0.53, 3.94, -2.44], "Hf147": [-0.1, 2.47, -4.0], "Ge6": [-3.56, 3.79, 0.98], "Hf119": [-2.87, 2.92, -6.17], "O150": [-1.67, -0.67, -7.32], "O190": [0.22, 2.85, -7.54], "O116": [1.35, 0.87, -8.58], "Hf128": [5.0, 2.82, -6.59], "Hf197": [0.33, -3.3, -8.25], "O151": [-2.29, 3.67, -7.97], "O148": [-2.08, 1.46, -8.99], "Hf177": [-0.16, 2.17, -9.47], "Hf188": [3.5, 2.42, -9.85], "Hf137": [1.76, 5.17, -9.48], "O196": [5.51, 2.98, -9.63], "O93": [3.23, -4.29, -11.68]}}, "other_routes_in_r²SCAN": ["Its top lies 0.32 eV over the given one's, and in it F216–H217 doesn't change as named."], "run_times": ["r²SCAN relaxation in our DFT code (215 atoms): 202 s on 16 vCPUs (AMD EPYC).", "r²SCAN single point with a search for lower states in our DFT code, 6 runs (214 to 216 atoms): 225 to 594 s each on 32 vCPUs (AMD EPYC, Intel Xeon).", "sketches of the reaction's routes from a model of springs: 4 s on 2 vCPUs (AMD EPYC).", "searches for saddles and their ends with a learned potential, and not DFT (216 atoms): 80 s on one shared H100.", "search of the reaction's routes with the learned potential PET-MAD (216 atoms): 724 s on 16 vCPUs (AMD EPYC).", "r²SCAN single point in our DFT code, 4 runs (216 atoms): 145 to 476 s each on 16 vCPUs (AMD EPYC, Intel Xeon).", "r²SCAN relaxation of a reaction's end in our DFT code, 15 runs (214 to 216 atoms): 376 to 1,819 s each on 16 vCPUs (AMD EPYC 9755, Intel Xeon).", "r²SCAN elastic band in our DFT code, 2 runs (216 atoms): 4,496 to 8,965 s each on 32 vCPUs (AMD EPYC, Intel Xeon).", "r²SCAN relaxation of a reaction's end in our DFT code (216 atoms): 17 s on one H100.", "HSE06 single point with a search for lower states in our DFT code, 5 runs (214 to 216 atoms): 58 to 84 s each on one H100.", "HSE06 single point with a search for lower states in our DFT code (215 atoms): 63 s on one H200.", "HISS single point with a search for lower states in our DFT code, 6 runs (214 to 216 atoms): 78 to 100 s each on one H100.", "RPBE single point with a search for lower states in our DFT code, 6 runs (214 to 216 atoms): 123 to 922 s each on 32 vCPUs (AMD EPYC, Intel Xeon).", "r²SCAN+rVV10 single point with a search for lower states in our DFT code, 5 runs (214 to 216 atoms): 148 to 372 s each on 32 vCPUs (AMD EPYC, Intel Xeon).", "r²SCAN+rVV10 single point with a search for lower states in our DFT code (216 atoms): 25 s on one H100.", "LC-ωPBE single point with a search for lower states in our DFT code, 6 runs (214 to 216 atoms): 129 to 233 s each on one H100.", "r²SCAN displacements of hydrogen in our DFT code, 3 runs (216 atoms): 896 to 1,210 s each on 16 vCPUs (AMD EPYC, AMD EPYC 9755)."]}